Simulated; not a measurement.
{"material": "amorphous Ga₀.₇Hf₀.₃O₁.₂N₀.₃ on GaN", "family": "amorphous insulators on GaN and silicon carbide", "design": {"channel": "GaN", "host": "Ga", "guest": "Hf", "share": 0.3, "nitrogen": 0.2}, "what": "one cell of amorphous Ga₀.₇Hf₀.₃O₁.₂N₀.₃", "formula": "Ga32Hf14N14O55", "method": "Quenched from the melt with the learned potential PET-MAD, which also gave the vibrations, and relaxed with its cell in r²SCAN (our DFT code). The gap with vibrations is from one snapshot, so its difference from the gap at rest is noisy. A gap is at Γ. It passes over one filled level for every 20 anions, and up to as many empty ones that are spread over fewer than ten atoms. The optical permittivity is from r²SCAN in VASP.", "check_against_measurements": {"summary": "Barriers for holes were compared with 18 photoemission values from three groups, mostly of simple oxides on GaN. A change of insulator within one group's values was 0.63 eV off, against 1.03 eV for predicting no change, but among the metal oxides alone it was hardly better than predicting no change. Barriers for electrons failed the same check (1.6 eV off, no better than no change), and oxynitrides, the interface's own dipole and the other properties are unchecked.", "properties": {"barrier for holes": {"bar": "missed, with an error in a change of 0.63 eV, where 0.5 was allowed and predicting no change gives 1.03", "least_change_taken_as_resolved": "0.65 eV"}}, "failed": {"barrier for electrons": "an error in a change of 1.63 eV, against a bar of 0.50 and 1.60 for predicting no change"}}, "known_limit": "Against 12 measured cases on GaN and SiC, ten of this method's conduction edges were within about 0.8 eV, as often high as low. MgO's was about 3 eV too low, and that of an oxide of Al and Ti 1.5 eV too high. So a change in the barrier for electrons between insulators was no better than predicting none.", "caveats": ["By our own rule, a cell is partly crystallised if its cations' strongest Bragg peak is over half a perfect crystal's. Glassy ones have 0.15 to 0.4 of it, and some lie between.", "The hybrid's gaps of these glasses can miss those of real films by about 2 eV either way. Silica's is 9.9 eV against a measured 8.9 (Afanas'ev and Stesmans, 2000), and MgO's barriers on GaN are 2.3 eV for holes and 0.1 for electrons, against a measured 1.2 and 2.8 (Supardan and colleagues, 2019)."], "quench_ps": 14.7, "partly_crystallised": false, "density_g_cm3": 7.019, "optical_permittivity_zz": 4.348, "gap_ev": {"r2scan": 2.897, "hse06": 3.851, "dielectric_dependent_pbe0": 4.405, "dielectric_dependent_pbe0_with_vibrations": 4.266}, "cations": {"Ga": {"anions_around": 4.406, "median_bond_angstrom": 1.91}, "Hf": {"anions_around": 6.357, "median_bond_angstrom": 2.139}}, "largest_force_left_ev_angstrom": 0.049, "structure_from_learned_potential": {"lattice_angstrom": [[11.124, 0.0, 0.0], [0.0, 11.124, 0.0], [0.0, 0.0, 11.124]], "sites_fractional": [["Ga", 0.7891, 0.2524, 0.2454], ["O", 0.9795, 0.122, 0.0476], ["O", 0.0848, 0.5492, 0.5148], ["O", 0.6391, 0.288, 0.7288], ["O", 0.0566, 0.3152, 0.696], ["O", 0.3497, 0.6808, 0.7818], ["Ga", 0.8333, 0.0717, 0.4558], ["Ga", 0.9635, 0.1816, 0.8872], ["O", 0.0429, 0.746, 0.9303], ["Hf", 0.9163, 0.6054, 0.4436], ["N", 0.2355, 0.5316, 0.9741], ["O", 0.3722, 0.9131, 0.7282], ["Hf", 0.9156, 0.641, 0.8109], ["Hf", 0.6404, 0.1466, 0.8447], ["Hf", 0.5776, 0.031, 0.0978], ["O", 0.5704, 0.322, 0.5074], ["O", 0.4517, 0.9727, 0.9454], ["Hf", 0.223, 0.1111, 0.3524], ["O", 0.5271, 0.5162, 0.6444], ["O", 0.1631, 0.2878, 0.4828], ["Ga", 0.4084, 0.5396, 0.9728], ["Ga", 0.7766, 0.3777, 0.7524], ["N", 0.8356, 0.2378, 0.4056], ["O", 0.8359, 0.388, 0.5985], ["Ga", 0.3384, 0.3421, 0.2045], ["Ga", 0.2095, 0.5675, 0.1465], ["O", 0.103, 0.6075, 0.754], ["N", 0.6499, 0.8345, 0.3869], ["O", 0.7091, 0.4673, 0.0359], ["O", 0.4535, 0.872, 0.1796], ["O", 0.7467, 0.1151, 0.1616], ["O", 0.2871, 0.7871, 0.9813], ["O", 0.0148, 0.7608, 0.447], ["O", 0.1044, 0.1899, 0.246], ["Ga", 0.3664, 0.0556, 0.811], ["Ga", 0.7016, 0.6104, 0.6315], ["O", 0.6683, 0.3614, 0.2804], ["O", 0.6809, 0.858, 0.1247], ["O", 0.214, 0.1135, 0.7543], ["Ga", 0.4502, 0.3004, 0.9788], ["Ga", 0.309, 0.6795, 0.3866], ["O", 0.0316, 0.5548, 0.1451], ["Hf", 0.4744, 0.3495, 0.6841], ["O", 0.9047, 0.8973, 0.0436], ["N", 0.7236, 0.5574, 0.4648], ["N", 0.7452, 0.5441, 0.7852], ["Ga", 0.2025, 0.6757, 0.8834], ["Ga", 0.7751, 0.8511, 0.2844], ["O", 0.284, 0.0529, 0.1822], ["O", 0.2839, 0.3774, 0.7285], ["Ga", 0.0826, 0.0319, 0.6644], ["Ga", 0.115, 0.7027, 0.5928], ["Ga", 0.5475, 0.7425, 0.1248], ["Hf", 0.6162, 0.9281, 0.5761], ["O", 0.199, 0.0462, 0.5341], ["Ga", 0.6045, 0.462, 0.1695], ["N", 0.4455, 0.9809, 0.4813], ["O", 0.3634, 0.2318, 0.3301], ["Ga", 0.6637, 0.5871, 0.9252], ["Ga", 0.8516, 0.3864, 0.9953], ["Ga", 0.7665, 0.8575, 0.9546], ["O", 0.5374, 0.0735, 0.2684], ["Ga", 0.3097, 0.9187, 0.5617], ["O", 0.6093, 0.023, 0.724], ["O", 0.1936, 0.929, 0.3327], ["O", 0.4806, 0.4264, 0.8695], ["O", 0.0598, 0.8615, 0.6703], ["N", 0.2855, 0.6947, 0.2239], ["O", 0.8037, 0.9365, 0.5632], ["N", 0.2661, 0.7558, 0.5396], ["N", 0.2, 0.43, 0.2578], ["O", 0.0739, 0.8147, 0.1745], ["N", 0.5235, 0.681, 0.9668], ["O", 0.8612, 0.7029, 0.269], ["O", 0.837, 0.8175, 0.8065], ["O", 0.6607, 0.0811, 0.4787], ["Ga", 0.7168, 0.3789, 0.4553], ["N", 0.4527, 0.4282, 0.1113], ["Hf", 0.1324, 0.4172, 0.8295], ["Hf", 0.255, 0.8696, 0.1468], ["Hf", 0.1629, 0.1476, 0.075], ["O", 0.3901, 0.2146, 0.5836], ["O", 0.4677, 0.7043, 0.4361], ["Hf", 0.4226, 0.6552, 0.6133], ["Hf", 0.9486, 0.7046, 0.108], ["O", 0.1647, 0.9796, 0.0032], ["O", 0.9611, 0.4825, 0.9036], ["O", 0.9876, 0.0339, 0.8134], ["O", 0.6012, 0.6217, 0.2235], ["O", 0.1014, 0.2712, 0.9339], ["O", 0.3073, 0.2554, 0.0556], ["O", 0.3313, 0.5296, 0.4827], ["O", 0.9596, 0.4353, 0.3758], ["Ga", 0.0313, 0.9178, 0.9276], ["Ga", 0.0317, 0.4006, 0.2293], ["O", 0.7015, 0.0075, 0.9496], ["N", 0.8866, 0.6664, 0.6243], ["Hf", 0.5046, 0.1677, 0.4396], ["N", 0.8982, 0.9713, 0.31], ["Ga", 0.199, 0.449, 0.4341], ["O", 0.9019, 0.3367, 0.1462], ["Ga", 0.62, 0.6651, 0.385], ["Ga", 0.8892, 0.0332, 0.1482], ["Ga", 0.0398, 0.873, 0.3326], ["Ga", 0.8946, 0.8359, 0.6466], ["N", 0.8178, 0.2643, 0.877], ["O", 0.9712, 0.1179, 0.5638], ["O", 0.4509, 0.1977, 0.8247], ["O", 0.5717, 0.1923, 0.0167], ["Ga", 0.2305, 0.2402, 0.6396], ["Hf", 0.9742, 0.2986, 0.5235], ["O", 0.5911, 0.7472, 0.6392], ["Ga", 0.4181, 0.8129, 0.8768], ["Ga", 0.5083, 0.9167, 0.3372], ["O", 0.804, 0.686, 0.9854]]}, "structure_after_r2scan": {"lattice_angstrom": [[11.36, 0.145, 0.043], [0.145, 11.053, -0.028], [0.043, -0.028, 10.941]], "sites_fractional": [["Ga", 0.788, 0.2548, 0.2453], ["O", 0.9838, 0.1128, 0.0368], ["O", 0.0868, 0.552, 0.5151], ["O", 0.6378, 0.2983, 0.7315], ["O", 0.0481, 0.2883, 0.7116], ["O", 0.3436, 0.6785, 0.7836], ["Ga", 0.8287, 0.071, 0.4515], ["Ga", 0.9785, 0.2007, 0.8557], ["O", 0.0422, 0.752, 0.9302], ["Hf", 0.9191, 0.6029, 0.4401], ["N", 0.2333, 0.5325, 0.9746], ["O", 0.3886, 0.9081, 0.7288], ["Hf", 0.9168, 0.6425, 0.8096], ["Hf", 0.6499, 0.1541, 0.8454], ["Hf", 0.5751, 0.0299, 0.0927], ["O", 0.5702, 0.3211, 0.5073], ["O", 0.451, 0.9703, 0.9524], ["Hf", 0.2158, 0.1185, 0.3554], ["O", 0.521, 0.5173, 0.6459], ["O", 0.1612, 0.2862, 0.4896], ["Ga", 0.4045, 0.5416, 0.9731], ["Ga", 0.7739, 0.3824, 0.7543], ["N", 0.8315, 0.2395, 0.4094], ["O", 0.8412, 0.387, 0.6025], ["Ga", 0.3369, 0.3405, 0.2032], ["Ga", 0.2049, 0.566, 0.151], ["O", 0.1004, 0.6054, 0.7554], ["N", 0.6494, 0.832, 0.3846], ["O", 0.7056, 0.4629, 0.0324], ["O", 0.4474, 0.8678, 0.1838], ["O", 0.7458, 0.1193, 0.1588], ["O", 0.2872, 0.7855, 0.9844], ["O", 0.0159, 0.7571, 0.4428], ["O", 0.0984, 0.2018, 0.2448], ["Ga", 0.3781, 0.0536, 0.815], ["Ga", 0.7103, 0.6179, 0.6293], ["O", 0.6627, 0.3587, 0.28], ["O", 0.6749, 0.8571, 0.1217], ["O", 0.2256, 0.1061, 0.7688], ["Ga", 0.4457, 0.2984, 0.9758], ["Ga", 0.3163, 0.6727, 0.3864], ["O", 0.0323, 0.5516, 0.1486], ["Hf", 0.4727, 0.3506, 0.6834], ["O", 0.9, 0.8968, 0.0475], ["N", 0.7272, 0.5545, 0.4637], ["N", 0.7455, 0.5497, 0.784], ["Ga", 0.1986, 0.6807, 0.8844], ["Ga", 0.7725, 0.8526, 0.2811], ["O", 0.277, 0.0553, 0.1878], ["O", 0.2738, 0.3729, 0.7288], ["Ga", 0.0839, 0.0263, 0.6597], ["Ga", 0.1217, 0.7073, 0.583], ["Ga", 0.5453, 0.7423, 0.1251], ["Hf", 0.6181, 0.9307, 0.5762], ["O", 0.2085, 0.053, 0.5451], ["Ga", 0.5992, 0.4568, 0.1655], ["N", 0.4484, 0.9822, 0.4826], ["O", 0.3588, 0.2301, 0.3317], ["Ga", 0.6664, 0.5908, 0.9273], ["Ga", 0.8527, 0.3844, 0.9959], ["Ga", 0.7683, 0.8576, 0.9554], ["O", 0.5348, 0.0733, 0.2641], ["Ga", 0.3177, 0.9195, 0.5638], ["O", 0.614, 0.0321, 0.7219], ["O", 0.1789, 0.9384, 0.3393], ["O", 0.4696, 0.4257, 0.8665], ["O", 0.0587, 0.8574, 0.6622], ["N", 0.2818, 0.693, 0.225], ["O", 0.8018, 0.9384, 0.5621], ["N", 0.2714, 0.7588, 0.5385], ["N", 0.2003, 0.428, 0.2598], ["O", 0.0732, 0.812, 0.1751], ["N", 0.521, 0.6788, 0.966], ["O", 0.8607, 0.703, 0.2685], ["O", 0.8395, 0.8206, 0.8053], ["O", 0.6585, 0.0795, 0.47], ["Ga", 0.715, 0.3771, 0.4576], ["N", 0.4489, 0.4271, 0.1104], ["Hf", 0.1377, 0.4254, 0.8379], ["Hf", 0.2522, 0.8699, 0.1513], ["Hf", 0.1602, 0.1487, 0.0715], ["O", 0.391, 0.2159, 0.583], ["O", 0.4714, 0.6993, 0.4344], ["Hf", 0.4285, 0.6615, 0.617], ["Hf", 0.9518, 0.703, 0.1075], ["O", 0.1661, 0.9759, 0.0077], ["O", 0.9584, 0.484, 0.9047], ["O", 0.9955, 0.0379, 0.807], ["O", 0.6001, 0.618, 0.22], ["O", 0.0993, 0.282, 0.9453], ["O", 0.3072, 0.2511, 0.0536], ["O", 0.331, 0.5266, 0.4829], ["O", 0.9664, 0.428, 0.381], ["Ga", 0.0273, 0.9315, 0.9375], ["Ga", 0.0371, 0.3881, 0.2309], ["O", 0.7004, 0.0074, 0.9469], ["N", 0.8826, 0.6685, 0.6202], ["Hf", 0.5033, 0.1693, 0.4362], ["N", 0.8916, 0.9716, 0.3069], ["Ga", 0.2001, 0.4474, 0.438], ["O", 0.9006, 0.3389, 0.1496], ["Ga", 0.6232, 0.6619, 0.383], ["Ga", 0.8877, 0.0402, 0.1448], ["Ga", 0.0329, 0.8758, 0.3318], ["Ga", 0.8962, 0.8379, 0.6435], ["N", 0.8223, 0.2641, 0.8737], ["O", 0.9776, 0.108, 0.5493], ["O", 0.457, 0.1969, 0.8224], ["O", 0.5721, 0.1945, 0.0154], ["Ga", 0.2355, 0.227, 0.6454], ["Hf", 0.9737, 0.2926, 0.5256], ["O", 0.5938, 0.7497, 0.6405], ["Ga", 0.4168, 0.8085, 0.8804], ["Ga", 0.5092, 0.9159, 0.3365], ["O", 0.8056, 0.6856, 0.9862]]}, "run_times": ["r²SCAN and HSE06 on the channel's crystal in our DFT code (4 atoms): 11 s on 16 vCPUs (Intel Xeon).", "melt, quench and vibrations of the glass with PET-MAD, 6 runs (115 atoms): 919 to 2,031 s each on 4 vCPUs (AMD EPYC, Intel Xeon).", "r²SCAN relaxation of the glass in our DFT code, 6 runs (115 atoms): 330 to 796 s each on 16 vCPUs (Intel Xeon).", "levels of the glass in our DFT code, once with HSE06 and twice with dielectric-dependent PBE0, 6 runs (115 atoms): 589 to 948 s each on 16 vCPUs (Intel Xeon).", "melt and quench of the insulator on the channel with PET-MAD, 10 runs (301 atoms): 1,231 to 2,508 s each on 16 vCPUs (AMD EPYC).", "r²SCAN relaxation of the stack in our DFT code, 10 runs (391 atoms): 452 to 1,225 s each on 16 vCPUs (AMD EPYC, Intel Xeon)."]}